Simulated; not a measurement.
{"formula": "CsSn4O8", "space_group": "I4/m", "property": "relaxed structure and formation energy", "method": {"name": "r²SCAN", "program": "dft", "known_error": "On oxides and halides in our tests, it missed measured formation enthalpies by 0.07 eV per atom and volumes by 1% on average. Its competing phases and elements may have used any of our builds. Put on one zero, their energies agreed within 0.13 meV per atom in nine of ten, but about one magnetic run in fifty ended in another state."}, "notes": ["A learned potential took the relaxation's first steps, and DFT finished it. No distortion of lower symmetry was looked for, except any that an order of spins or orbitals brings, so the crystal may be unstable against one.", "The values with spin–orbit coupling rest on a further run, with no atom moved. All the others leave it out.", "The hull is built from a list of measured and predicted phases of these elements, in the same method. Most of those were relaxed by a learned potential and then loosely by DFT, which in a few left the potential's cell as it was.", "The states at the Fermi level are averaged over about 0.1 eV.", "A label such as O1 counts that element's sites, in the structure's order.", "The formation energy is relative to bcc Cs, grey Sn and O₂ molecules.", "Our list of phases has no other structure of this formula, so none was compared."], "values": {"formation_energy_eV_per_atom": -1.778, "energy_above_hull_meV_per_atom": 40, "cohesive_energy_eV_per_atom": 4.58, "band_gap_eV": 0.0, "states_at_fermi_level_per_eV_per_atom": 0.09, "unenhanced_sommerfeld_coefficient_mJ_per_K2_per_mol_of_atoms": 0.22, "density_g_per_cm3": 6.39, "volume_Å3_per_atom": 14.71, "magnetic_order": "none", "formation_energy_with_spin_orbit_eV_per_atom": -1.771, "band_gap_with_spin_orbit_eV": 0.0, "states_at_fermi_level_with_spin_orbit_per_eV_per_atom": 0.09, "dimensions_of_bonding": 3, "is_polar": false, "nearest_neighbours_Å": {"Sn–O": 2.07, "Cs–O": 3.26}, "neighbours": {"Cs": "12 O (8 at 3.26 and 4 at 3.63 Å) and 2 Cs at 3.29 Å", "Sn": "6 O at 2.07 to 2.15 Å [SnO₆ octahedron, angles 79 to 102°]", "O1": "3 Sn (1 at 2.07 and 2 at 2.11 Å) and 1 Cs at 3.63 Å", "O2": "3 Sn (1 at 2.13 and 2 at 2.15 Å) and 2 Cs at 3.26 Å"}, "shortest_distances_of_other_pairs_Å": {"Sn–Sn": 3.28, "Cs–Sn": 3.99}, "lowest_mixture_of_other_formulas": [{"formula": "SnO2", "space_group": "P4_2/mnm", "share_of_atoms": 0.635, "formation_energy_eV_per_atom": -1.869, "structure_is_from": "the Materials Project"}, {"formula": "Cs2Sn3O7", "space_group": "P-1", "share_of_atoms": 0.231, "formation_energy_eV_per_atom": -1.819, "structure_is_from": "our own calculations"}, {"formula": "Cs2Sn2O3", "space_group": "Pnma", "share_of_atoms": 0.135, "formation_energy_eV_per_atom": -1.578, "structure_is_from": "the Materials Project"}], "energy_above_that_mixture_meV_per_atom": 40}, "structure": {"cell": {"a": 10.789, "c": 3.287}, "sites": [["Cs", "2a", 0, 0, 0], ["Sn", "8h", 0.1515, 0.3372, 0], ["O", "8h", 0.0407, 0.666, 0], ["O", "8h", 0.2914, 0.6567, 0]], "relaxed_in": "r²SCAN", "before_relaxation": {"source": "a calculated one, made by putting other elements into a structure from the Materials Project or the Crystallography Open Database and relaxing it with the learned potential PET-OMat", "space_group": "I4/m", "cell": {"a": 10.943, "c": 3.324}, "sites": [["Cs", "2a", 0, 0, 0], ["Sn", "8h", 0.1511, 0.3363, 0], ["O", "8h", 0.0409, 0.6668, 0], ["O", "8h", 0.2921, 0.6565, 0]]}}, "notes_on_the_results": {"notes": ["Through its 6 O, Sn shares edges with 4 Sn, and corners with 4 Sn (Sn–O–Sn 129°). That count leaves out Cs.", "The relaxed crystal is itself among the listed phases, one from Alexandria.", "No moments survive from a start with parallel spins.", "Its Fermi level lies about 2.3 eV above a gap of about 2.1 eV, with 1 electron between them for every 13 atoms."]}, "run_times": {"relaxation_and_ground_state": ["r²SCAN single point, 4 runs (13 atoms): from 5 s (96 k-points, light settings) to 23 s (625 k-points) on 4 vCPUs, summing to 43 s.", "r²SCAN relaxation (13 atoms, 192 k-points, 6 steps): 15 s on 4 vCPUs (Intel Xeon 6975P-C).", "r²SCAN single point with band energies (13 atoms, 324 k-points, bands at 161 k-points): 38 s on 4 vCPUs (Intel Xeon Platinum 8488C).", "r²SCAN single point with density of states (13 atoms, 135 k-points, 1,080-point k-mesh for the density of states): 17 s on 4 vCPUs (Intel Xeon Platinum 8488C).", "r²SCAN+SOC single point with density of states (13 atoms, 135 k-points, 1,080-point k-mesh for the density of states): 3 s on one H100 GPU.", "Together these used 7.5 vCPU-minutes and 3 s of an H100."]}}